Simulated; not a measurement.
{"formula": "CoNiZn2", "space_group": "P4/mmm", "property": "orbital make-up of the electronic states", "method": {"name": "r²SCAN, with Löwdin's projections of the states", "program": "our DFT code", "known_error": "In our tests on 61 crystals, our DFT code and VASP agreed within 0.05 eV on a centre and 1 point on a share nine times in ten, but another choice of orbitals often changes a share by 10 to 60% of itself, and typically moves a centre by 0.1 eV, or by 0.3 for an early metal's d and 0.7 for a metal's p."}, "notes": ["Our DFT code projects the states on free atoms' orbitals, made orthogonal by Löwdin's method, and our own script averages over energy, so counts and shares are approximate.", "A shell's centre is the mean energy of the middle 80% of its filled states, over all its element's atoms, and its marks are the means around their 10% and 90% points. Its count includes its share of the bonds, so a formally empty shell has one too.", "In our tests against measurement (in arXiv:1505.05245 and arXiv:2007.11150), r²SCAN put the d states of Zn and Cd 1.6 to 3.2 eV too high.", "Energies are from the Fermi level, and states are counted down to −12 eV, or −17 for Zn 3d. A shell may have gaps between its marks, so its centre is a mean and needn't be a level. Weight in a distant band can pull a mark far out, and the centre too.", "Densities of states are of both spins, and are converged to about 5%, except beside narrow peaks and in dips. Those at the Fermi level are averaged over about 0.1 eV, so beside a steep edge they take in its tail.", "The rest of the states lies in shells that aren't named, such as most elements' outer s, or in no orbital, as between the atoms. Most metals' empty p shells aren't projected on, so their neighbours' counts and shares take in part of that weight.", "The remaining notes are on the crystal's structure and ground state.", "r²SCAN puts the magnetic metals Cr, Fe and Co too low in energy beside many of their compounds, so one that has been made can seem unstable, most of all where that element is among its competing phases.", "r²SCAN can give a metal moments that are too large, or that the real one lacks, and can choose the wrong order."], "caution": "The crystal's structure or ground state is in some doubt; see the notes after the results.", "structure": {"cell": {"a": 2.686, "c": 6.583}, "sites": [["Co", "1a", 0, 0, 0], ["Ni", "1b", 0, 0, 0.5], ["Zn", "2h", 0.5, 0.5, 0.2581]], "relaxed_in": "r²SCAN", "starting_structure": "a calculated one from the Alexandria database"}, "values": {"filled_shells": {"Co 3d": {"electrons_per_atom": 7.9, "centre_eV": -2.44, "lower_mark_eV": -4.2, "upper_mark_eV": -0.9}, "Ni 3d": {"electrons_per_atom": 9.1, "centre_eV": -1.88, "lower_mark_eV": -3.5, "upper_mark_eV": -1.0}, "Zn 3d": {"electrons_per_atom": 10.0, "centre_eV": -7.54, "lower_mark_eV": -8.0, "upper_mark_eV": -6.9}}, "states_at_the_fermi_level_per_eV_per_atom": 0.3, "mean_states_per_eV_per_atom_in_ranges_from_the_fermi_level": {"−1.5 to 0 eV": 1.01, "−0.3 to 0 eV": 0.29, "0 to 0.3 eV": 0.38, "0 to 1.5 eV": 0.48}, "shares_at_the_fermi_level_percent": {"Ni 3d": 31, "Co 3d": 29, "Zn 3d": 2, "the rest": 39}, "states_at_the_fermi_level_per_eV_per_atom_of_its_element": {"Co 3d": 0.34, "Ni 3d": 0.37, "Zn 3d": 0.009}}, "ground_state": {"method": "r²SCAN", "program": "our DFT code", "energy_above_hull_meV_per_atom": 45, "magnetic_order": "ferromagnetic"}, "notes_on_the_results": {"notes": ["Within 1.5 eV of the Fermi level the density of states, per eV and atom and averaged over about 0.1 eV, is highest (2.12) at −1.35 eV. Within 1.5 eV of the Fermi level it is lowest (0.29) at −0.10 eV.", "The remaining notes are on the crystal's structure and ground state.", "The crystal's relaxation moved far from the starting structure."]}, "run_times": {"this_property": ["Our DFT code, r²SCAN single point with density of states (4 atoms, 1,014 k-points, 5,760-point k-mesh for the density of states, spin-polarised): 2.4 min on 4 vCPUs (Intel Xeon)."]}}